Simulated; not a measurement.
{"formula": "LiPd2Ge", "space_group": "Fm-3m", "property": "relaxed structure and ground state", "method": {"name": "AM05", "program": "VASP 6.6.1", "in_general": "The crystal is relaxed with density functional theory in VASP, a plane-wave PAW code, using AM05, a GGA functional, with spin. DFT starts from a learned potential's guess (PET-MAD or PET-OMat) where that lies near the starting structure, and from the starting structure too where the guess goes far. A few collinear magnetic orders are tried wherever a moment survives, and the relaxation keeps the starting symmetry unless such an order lowers it. All this is at 0 K, for perfectly ordered crystals, without zero-point energy, spin–orbit coupling, a Hubbard U or long-range dispersion forces. VASP gives the energies, forces and stresses, and our own optimiser moves the atoms and the cell, with the stress corrected for the finite cutoff."}, "values": {"volume_Å3_per_atom": 13.38, "density_g_per_cm3": 9.08, "formation_energy_eV_per_atom": -0.619, "band_gap_eV": 0.0, "magnetic_order": "none"}, "structure": {"cell": {"a": 5.981}, "sites": [["Li", "4a", 0, 0, 0], ["Pd", "8c", 0.25, 0.25, 0.25], ["Ge", "4b", 0.5, 0.5, 0.5]], "relaxed_in": "AM05", "starting_structure": "a calculated one from the Materials Project", "before_relaxation": {"space_group": "Fm-3m", "cell": {"a": 6.024}, "sites": [["Li", "4a", 0, 0, 0], ["Pd", "8c", 0.25, 0.25, 0.25], ["Ge", "4b", 0.5, 0.5, 0.5]]}}, "notes_on_the_results": {"notes": ["Relaxed LiPd₂Ge: space group Fm-3m, 4 atoms in the primitive cell, 13.38 Å³ per atom, 9.08 g/cm³", "Neighbours: Li has 8 Pd at 2.59 Å and 6 Ge at 2.99 Å. Pd has 4 Li at 2.59 Å, 4 Ge at 2.59 Å and 6 Pd at 2.99 Å. Ge has 8 Pd at 2.59 Å and 6 Li at 2.99 Å.", "Formation energy: −0.619 eV per atom, from bcc Li (space group Im-3m), fcc Pd (space group Fm-3m) and Ge (space group Fd-3m).", "Magnetism: no moments. No lower state came from starting with parallel or opposed spins.", "Band gap (AM05): none, so it is a metal. The density of states at the Fermi level, averaged over about 0.1 eV, is 0.44 per eV per atom."]}, "run_times": {"this_calculation": ["VASP, AM05 single point, 9 runs (light settings): from 9 s (4 atoms, 432 k-points) to 57 s (8 atoms, 256 k-points, spin-polarised) on 16 vCPUs, summing to 4.6 min.", "The learned potential PET-OMat, finite-difference Hessian to precondition DFT's relaxation, 2 runs (4 atoms): 8 s each on 4 vCPUs (Intel Xeon).", "VASP, AM05 relaxation, 2 runs (4 atoms): 33 s (7×7×7 k-mesh, 2 steps) and 62 s (2,000 k-points, 3 steps) on 16 vCPUs (AMD EPYC).", "VASP, AM05 single point with band energies (4 atoms, 9×9×9 k-mesh, bands at 83 k-points): 19 s on 16 vCPUs (Intel Xeon).", "Together these used 1.7 vCPU-hours."]}}